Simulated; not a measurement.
{"formula": "GaAlP2", "space_group": "P-4m2", "property": "point defect", "of": {"defect": "Ga on Al's site"}, "method": {"name": "DD-RSH-CAM supercell at one k-point, with the atoms held where r²SCAN left them after a search in PBEsol, and corrected for its size", "program": "VASP 6.6.1, with our DFT code for the band gap and the permittivities, and pydefect 0.10.1 for the correction", "known_error": "This sort of defect wasn't checked systematically, but donors' levels deeper than 0.1 eV were 0.4 eV from measured ones on average, and anion vacancies' 0.2 eV."}, "notes": ["Charges from +2 to −2 were calculated, in a supercell of 48 atoms whose images lie 10.2 Å apart. There, at one mean-value k-point, away from Γ, VASP relaxed 13 defect structures with PBEsol, and then, with r²SCAN, the best at each charge that the defect held. A relaxation stops, often at its first step in the second functional, once it is predicted to gain under 4 meV more in the first or 8 meV in the second, and that gain is counted. One that runs out of steps may have up to 50 meV left. The size correction (after Kumagai and Oba) uses a static permittivity of 10.4 to 10.5 by axis.", "An electron that might trap itself beside it wasn't sought. Only the nearest neighbours are listed, so longer bonds may be left out.", "The remaining notes are on the crystal's structure and ground state.", "The gap in r²SCAN is typically 20 to 30% too narrow, by our tests."], "caution": "Some of these results are doubtful; see the notes after them.", "values": {"host_band_gap_eV": 2.4, "stable_charges": [0], "transition_levels": []}, "structure": {"cell": {"a": 3.867, "c": 5.464}, "sites": [["Ga", "1a", 0, 0, 0], ["Al", "1c", 0.5, 0.5, 0.5], ["P", "2g", 0, 0.5, 0.2501]], "relaxed_in": "r²SCAN", "starting_structure": "a calculated one from the Materials Project"}, "ground_state": {"method": "r²SCAN", "program": "our DFT code", "energy_above_hull_meV_per_atom": 4, "magnetic_order": "none"}, "notes_on_the_results": {"notes": ["VASP then ran DD-RSH-CAM on one of the defect's structures and on the perfect cell, with the atoms held. Those are the states that were stable in r²SCAN or might become so, and the hybrid hasn't tested any other charge. The valence-band top is the perfect cell's highest level, moved by r²SCAN's step from its k-point to the true top, and the gap of 2.4 eV is DD-RSH-CAM's by our DFT code. DD-RSH-CAM's share of exact exchange falls from 100% at short range to 12% at long range, which is the inverse of the crystal's electronic permittivity, and is half way between at 0.4 Å.", "The defect is neutral at every Fermi level, with no level found in the gap. No positive state was found to be stable in the gap. No negative state was found to be stable in the gap.", "Counting from the valence-band top, the study from r²SCAN's energies, in HSE06's gap of 2.3 eV, has no level in the gap.", "At a charge of 0, it has 4 P at 2.37 Å, where Al had 4 P at 2.37 Å.", "Another form of this crystal is 1 meV per atom lower, so this one may be unstable to a distortion that this supercell can't hold."]}, "run_times": {"this_property": ["Our DFT code, r²SCAN DFPT permittivity and Born charges with their ground state (4 atoms, 245 k-points, 700-point k-mesh for the density and further k-points of its own for the field's response): 22 s on 4 vCPUs (Intel Xeon 6975P-C).", "Our DFT code, RPA@r²SCAN dielectric matrix at one q-point with its ground state (4 atoms, 4 k-points, 733 empty bands, 150 eV screening cutoff): 9 s on 4 vCPUs (Intel Xeon).", "Our DFT code, DD-RSH-CAM single point (4 atoms, 108 k-points): 6 s on 16 vCPUs (AMD EPYC).", "Our DFT code, DD-RSH-CAM's screened stand-in single point with band energies (4 atoms, 108 k-points, bands at 1 k-point): 12 s on 16 vCPUs (Intel Xeon).", "Our DFT code, r²SCAN single point (4 atoms, 108 k-points): 3 s on 4 vCPUs (AMD EPYC 9R45).", "Our DFT code, HSE06 single point with band energies (4 atoms, 108 k-points, bands at 1 k-point): 12 s on 16 vCPUs (Intel Xeon).", "Our DFT code, r²SCAN single point with band energies (4 atoms, 216 k-points, bands at 4 k-points): 5 s on 4 vCPUs (Intel Xeon 6975P-C).", "Our DFT code, r²SCAN DFPT Γ-point phonons, permittivity and Born charges with their ground state (4 atoms, 245 k-points, 700-point k-mesh for the density and further k-points of its own for the field's response): 22 s on 4 vCPUs (Intel Xeon 6975P-C).", "pydefect, finite-size charge corrections, 13 runs: 1 to 3 s each on 4 vCPUs (AMD EPYC), summing to 31 s.", "Its runs, timed or not, include those on the perfect crystal, and the semilocal search for the defect's structures."]}}